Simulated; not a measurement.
{"formula": "Na3BaSr2BiSb2", "space_group": "Amm2", "property": "relaxed structure and formation energy", "method": {"name": "r²SCAN+rVV10", "program": "dft"}, "notes": ["A learned potential took the relaxation's first steps, and DFT finished it. No distortion of lower symmetry was looked for, except any that an order of spins or orbitals brings, so the crystal may be unstable against one.", "The values with spin–orbit coupling rest on a further run, with no atom moved. All the others leave it out.", "The hull is built from a list of measured and predicted phases of these elements, in the same method. Most of those were relaxed by a learned potential and then loosely by DFT, which in a few left the potential's cell as it was.", "Without spin–orbit coupling, which lowers free atoms of Tl, Pb, Bi and Po, the cohesive energy is too high.", "A label such as Na1 counts that element's sites, in the structure's order.", "Our list of phases has no other structure of this formula, so none was compared.", "Without spin–orbit coupling, the gap in r²SCAN+rVV10 of a compound of Pb, Bi or Po can be far wider than the real one, as it is in PbTe and Bi₂Te₃.", "With spin–orbit coupling a gap in r²SCAN+rVV10 is usually too narrow, so it needn't be nearer the real one than the gap without."], "structure": {"cell": {"a": 4.939, "b": 14.58, "c": 8.256}, "sites": [["Na", "2a", 0, 0, 0], ["Na", "4d", 0, 0.122, 0.3647], ["Ba", "2b", 0.5, 0, 0.6703], ["Sr", "4e", 0.5, 0.2102, 0.0359], ["Bi", "2b", 0.5, 0, 0.2371], ["Sb", "4d", 0, 0.1712, 0.7468]], "relaxed_in": "r²SCAN+rVV10", "before_relaxation": {"source": "a calculated one from the Open Quantum Materials Database", "space_group": "Amm2", "cell": {"a": 4.949, "b": 14.649, "c": 8.317}, "sites": [["Na", "2a", 0, 0, 0], ["Na", "4d", 0, 0.1227, 0.3642], ["Ba", "2b", 0.5, 0, 0.6682], ["Sr", "4e", 0.5, 0.2102, 0.034], ["Bi", "2b", 0.5, 0, 0.237], ["Sb", "4d", 0, 0.1713, 0.7455]]}}, "values": {"formation_energy_eV_per_atom": -1.006, "energy_above_hull_meV_per_atom": 3, "cohesive_energy_eV_per_atom": 2.97, "band_gap_eV": 1.26, "gap_is_direct": true, "least_direct_gap_eV": 1.26, "density_g_per_cm3": 4.66, "volume_Å3_per_atom": 33.03, "magnetic_order": "none", "formation_energy_with_spin_orbit_eV_per_atom": -1.001, "band_gap_with_spin_orbit_eV": 0.97, "least_direct_gap_with_spin_orbit_eV": 0.97, "dimensions_of_bonding": 3, "is_polar": true, "nearest_neighbours_Å": {"Na–Bi": 3.15, "Na–Sb": 3.17, "Sr–Sb": 3.48, "Ba–Sb": 3.57}, "neighbours": {"Na1": "2 Bi at 3.15 Å, 2 Sb at 3.26 Å, 2 Na at 3.50 Å, 2 Ba at 3.68 Å and 4 Sr at 3.95 Å", "Na2": "2 Sb at 3.17 and 3.24 Å, 2 Bi at 3.22 Å, 2 Na at 3.50 and 3.56 Å, 4 Sr (2 at 3.75 and 2 at 3.89 Å) and 2 Ba at 3.95 Å", "Ba": "4 Sb at 3.57 Å, 1 Bi at 3.58 Å, 6 Na (2 at 3.68 and 4 at 3.95 Å) and 4 Sr (2 at 4.30 and 2 at 4.37 Å)", "Sr": "4 Sb at 3.48 Å, 1 Bi at 3.49 Å, 6 Na (2 at 3.75, 2 at 3.89 and 2 at 3.95 Å), 2 Sr at 4.29 Å and 2 Ba at 4.30 and 4.37 Å", "Bi": "6 Na (2 at 3.15 and 4 at 3.22 Å), 2 Sr at 3.49 Å and 1 Ba at 3.58 Å", "Sb": "3 Na (1 at 3.17, 1 at 3.24 and 1 at 3.26 Å), 4 Sr at 3.48 Å and 2 Ba at 3.57 Å"}, "lowest_mixture_of_other_formulas": [{"formula": "NaSrSb", "space_group": "P-62m", "share_of_atoms": 0.667, "formation_energy_eV_per_atom": -1.029, "structure_is_by_analogy": true}, {"formula": "NaBaBi", "space_group": "P-62m", "share_of_atoms": 0.333, "formation_energy_eV_per_atom": -0.97, "structure_is_from": "the Materials Project"}], "energy_above_that_mixture_meV_per_atom": 3}, "notes_on_the_results": {"notes": ["The formation energy is relative to bcc Na, bcc Ba, fcc Sr (ferromagnetic in r²SCAN+rVV10, unlike the real metal; the moments lower that metal by about 8 meV per Sr atom), rhombohedral Bi and rhombohedral Sb.", "No moments survive from a start with parallel spins.", "The band gap is direct, at Γ."], "on_the_method": {"known_error": "On compounds with a large volume per atom in our tests, it missed measured formation enthalpies by 0.06 eV per atom and volumes by 1.7% on average. Its competing phases and elements may have used any of our builds. Put on one zero, their energies agreed within 0.13 meV per atom in nine of ten, but about one magnetic run in fifty ended in another state."}}, "run_times": {"relaxation_and_ground_state": ["The learned potential PET-MAD, first guess at the structure, which DFT may not use (9 atoms): 16 s on 4 vCPUs (AMD EPYC).", "r²SCAN+rVV10 single point, 3 runs (9 atoms): from 9 s (24 k-points) to 18 s (32 k-points, spin-polarised) on 4 vCPUs, summing to 41 s.", "r²SCAN+rVV10 relaxation (9 atoms, 32 k-points, 5 steps): 14 s on 4 vCPUs (AMD EPYC).", "r²SCAN+rVV10 single point with band energies (9 atoms, 32 k-points, bands at 64 k-points): 11 s on 16 vCPUs (AMD EPYC).", "r²SCAN+rVV10 single point with band energies (9 atoms, 32 k-points, bands at 4 k-points): 11 s on 4 vCPUs (AMD EPYC).", "r²SCAN+rVV10+SOC single point with band energies, 2 runs (9 atoms, 24 k-points): 11 s (bands at 9 k-points) and 13 s (with a search for the band edges over many further k-points) on 16 vCPUs (AMD EPYC).", "Together these used 15 vCPU-minutes."]}}